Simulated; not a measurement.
{"material": "amorphous SiO₂/largely crystalline HfO₂ with an oxide layer of 75% Ce and 25% Ta", "family": "dipole layers between amorphous silica and largely crystalline hafnia", "design": {"dopant": "Ce", "codopant": "Ta", "share": 25}, "added_cations_1e14_per_cm2": {"Ce": 5.44, "Ta": 1.81}, "method": "Learned potentials made this structure. NEP89 quenched the two films, and PET-MAD relaxed them, and then, with every mass set to 25 u, melted the middle of the stack at 5000 K, held it at 3200 K for 4.5 ps, cooled it to 1400 K in 9 ps and then to 100 K, and relaxed it. r²SCAN at 500 eV (PAW, Γ point, dipole correction) then relaxed it for up to 12 steps, towards 0.12 eV/Å. Atoms tagged 0 stayed where the potentials put them, and those tagged 2 moved as one body. The undoped stacks' and crystalline oxides' values were calculated beforehand in the DFT code, with the same PAW files. A threshold shift is the vacuum step of a blank, which is the same stack with a layer of HfO₂, less this stack's.", "check_against_measurements": "This method missed its check: for six elements, differences between mean shifts were 0.32 V off, where 0.25 was allowed and predicting no change gives 0.44. That supports a large change's direction, and not its size. The other quantities are unchecked. No measured shift was compared for Ce.", "limits": "There is no silicon channel, gate metal or fixed charge, and the layer was put at the interface by hand. The potentials have no explicit long-range electrostatics. PET-MAD's energies favour large dipoles more than r²SCAN's do, so it probably exaggerates differences between layers. The slab's free faces can set its gap. The melt's height is fixed by an assumed volume for each oxide, which the added thickness mostly repeats.", "note": "This is one small glass. Its step scatters from glass to glass by 0.6 to 1.2 V, depending on the layer, so only the mean of many is a prediction. A state's shares are as the DFT code divides it among the atoms, and another division would give other shares.", "zero_of_the_shifts": "The blank only adds HfO₂ to HfO₂, which should shift nothing, yet its vacuum step lies 0.26 ± 0.05 V from that of the stack with no layer, for an unknown cause. So the zero of these shifts is unsure by about that much, and those from the blank were mostly more negative than the measured ones.", "threshold_shift_of_all_cells_V": {"mean": -0.373, "standard_error": 0.055, "cells": 120, "mean_from_the_stack_with_no_layer": -0.098}, "r2SCAN": {"vacuum_step_hafnia_less_silica_eV": -1.547, "slab_gap_eV": 1.693, "highest_filled_state_shares": {"O": 0.94, "Si": 0.0, "Hf": 0.03, "Ce": 0.02, "Ta": 0.0}, "lowest_empty_state_shares": {"O": 0.04, "Si": 0.0, "Hf": 0.0, "Ce": 0.96, "Ta": 0.0}, "threshold_shift_V": 0.281, "largest_force_left_eV_per_angstrom": 0.092, "dopants": {"Ce": {"effective_coordination_number": 5.67, "oxygen_bond_angstrom": 2.271, "share_of_its_oxygens_on_Si": 0.43, "share_of_its_oxygens_on_Hf": 0.57}, "Ta": {"effective_coordination_number": 6.01, "oxygen_bond_angstrom": 1.989, "share_of_its_oxygens_on_Si": 0.0, "share_of_its_oxygens_on_Hf": 0.85}}, "Si_O_Si_bridges": 42, "oxygens_on_one_Si": 12, "O_O_bonds": 0}, "structure_from_the_learned_potentials": {"cell_angstrom": [10.5, 10.5, 29.0], "elements": "O O Si O O O O O O Si Si O Si Si Si O O O Si O O O Si O O O Si Si O O Si O O O Si O Si O O Si O O O O O Si O Si O Si Si O O Si Si Si O O O O O Si O O O O Si Si O O O O Hf O O Hf Hf O O Hf O O O Hf O O O O O O O O O Hf O O O Hf Hf O O Hf O Hf O O Hf O Hf O Hf O O O Hf O Hf Hf O O O O O Hf Hf O Hf Hf Hf Hf O O O O O O Hf O O O O Hf O O Ce O O Ce O Ce O O O Ta O O Ce Ce O O O O O O O Ce O Ta O", "tags": "0111101110000010111110111110000101101110001000100110001101101110110101012112212111112221121122221122211112222121211112222211211211111122112222221111111111111111111111111", "positions_angstrom": [[4.499, 5.243, 7.856], [4.228, 3.632, 9.914], [9.865, 9.455, 14.79], [8.224, 9.428, 14.909], [0.091, 9.738, 13.348], [5.368, 9.921, 7.686], [5.857, 9.94, 16.521], [6.037, 1.44, 9.58], [8.647, 5.765, 10.982], [0.792, 3.009, 8.507], [7.914, 2.068, 6.232], [8.447, 5.785, 8.365], [2.76, 0.124, 5.492], [0.438, 2.083, 5.722], [7.648, 5.992, 9.755], [2.792, 8.955, 5.078], [10.052, 5.256, 17.94], [6.892, 7.423, 9.983], [9.546, 5.247, 12.231], [2.341, 9.605, 16.581], [0.178, 1.166, 11.523], [0.823, 3.657, 5.337], [3.207, 9.052, 10.947], [5.622, 1.15, 12.031], [5.815, 2.134, 20.19], [8.111, 1.876, 11.219], [2.728, 3.551, 10.48], [3.788, 9.513, 7.879], [1.086, 4.467, 7.788], [6.609, 2.054, 5.227], [2.963, 7.455, 5.909], [4.8, 8.768, 11.266], [4.731, 3.863, 5.602], [9.534, 2.662, 16.928], [4.954, 4.975, 9.451], [4.02, 1.155, 5.073], [1.903, 6.193, 11.562], [0.434, 6.117, 12.247], [2.369, 10.12, 11.893], [8.201, 5.135, 6.908], [9.337, 1.757, 5.479], [6.716, 5.608, 6.339], [7.11, 8.322, 12.529], [8.079, 3.522, 6.936], [2.84, 0.066, 7.111], [6.01, 0.874, 8.102], [6.549, 4.807, 9.571], [5.057, 2.26, 5.76], [9.622, 5.495, 6.138], [9.686, 2.347, 11.021], [5.335, 0.827, 13.589], [3.342, 8.028, 7.386], [1.396, 0.926, 5.032], [5.08, 5.308, 6.327], [1.073, 0.348, 12.635], [4.654, 5.723, 12.395], [7.493, 1.018, 7.423], [2.004, 2.573, 9.444], [2.327, 7.667, 11.057], [1.676, 6.366, 5.926], [2.003, 5.036, 10.419], [6.435, 8.55, 11.09], [9.97, 2.827, 9.477], [4.261, 6.503, 5.529], [3.294, 9.605, 9.428], [4.136, 4.605, 15.522], [0.707, 5.04, 6.275], [6.786, 0.976, 10.912], [0.707, 1.94, 7.304], [2.996, 5.717, 12.71], [5.08, 1.998, 7.372], [2.64, 2.979, 11.964], [9.277, 4.571, 22.43], [5.899, 10.059, 20.174], [8.704, 5.306, 13.605], [4.026, 1.984, 23.535], [7.526, 1.985, 23.537], [0.494, 10.272, 18.551], [5.775, 5.934, 23.91], [2.154, 8.942, 18.612], [2.326, 10.118, 20.325], [2.509, 6.918, 15.494], [0.5, 7.683, 18.126], [9.348, 8.879, 18.718], [0.522, 8.708, 22.153], [9.278, 3.129, 23.959], [4.025, 8.707, 22.15], [5.747, 4.825, 20.345], [8.044, 10.362, 18.094], [4.03, 5.985, 21.951], [9.23, 2.104, 19.984], [9.334, 4.78, 20.297], [7.52, 8.706, 22.152], [9.27, 9.82, 22.437], [7.524, 5.987, 21.951], [9.271, 0.685, 23.909], [2.295, 4.82, 20.162], [0.488, 6.124, 19.69], [5.773, 9.824, 22.44], [7.53, 3.457, 22.143], [2.275, 3.127, 23.953], [0.644, 1.226, 19.914], [4.325, 2.228, 18.088], [5.86, 3.558, 18.744], [0.991, 4.14, 14.87], [0.526, 5.988, 21.95], [5.778, 4.573, 22.428], [5.774, 0.688, 23.916], [0.522, 7.23, 23.54], [9.137, 10.024, 20.369], [4.024, 7.231, 23.54], [4.033, 10.01, 18.4], [9.27, 8.375, 23.964], [4.297, 1.823, 14.354], [0.321, 2.232, 15.367], [5.679, 7.293, 19.807], [7.507, 6.318, 19.815], [0.524, 1.984, 23.533], [2.273, 5.932, 23.906], [4.028, 3.456, 22.141], [2.274, 0.685, 23.906], [0.522, 0.736, 21.95], [10.13, 0.261, 15.754], [7.525, 0.874, 19.836], [7.52, 7.231, 23.541], [5.219, 6.806, 13.428], [2.54, 3.435, 18.266], [2.273, 9.819, 22.434], [5.657, 8.553, 18.064], [3.894, 6.224, 19.86], [7.509, 4.81, 18.449], [0.606, 3.059, 18.838], [2.518, 2.085, 19.881], [7.602, 7.81, 18.289], [4.032, 0.736, 21.952], [2.274, 8.374, 23.962], [4.185, 0.9, 19.866], [2.108, 2.286, 16.587], [7.521, 0.737, 21.953], [0.526, 3.457, 22.139], [5.771, 8.378, 23.968], [2.278, 4.571, 22.428], [9.274, 5.934, 23.908], [5.776, 3.131, 23.954], [3.68, 0.476, 16.261], [10.292, 7.992, 15.352], [4.781, 9.872, 14.008], [7.283, 3.552, 13.96], [7.132, 9.935, 10.59], [6.308, 8.328, 14.481], [4.317, 4.893, 18.244], [2.163, 7.375, 20.042], [5.184, 4.266, 12.862], [3.805, 6.125, 16.521], [7.442, 2.324, 18.279], [5.48, 7.197, 16.42], [2.999, 3.562, 13.95], [0.509, 6.146, 16.043], [9.034, 2.386, 14.424], [6.779, 1.15, 14.238], [1.49, 1.367, 13.86], [3.746, 7.51, 18.137], [9.874, 3.667, 11.946], [2.089, 5.322, 17.424], [6.845, 3.255, 15.836], [7.834, 1.052, 16.19], [9.336, 7.328, 20.081], [9.17, 3.56, 18.575], [4.672, 5.991, 10.754]]}, "structure_after_r2SCAN": {"cell_angstrom": [10.5, 10.5, 29.0], "elements": "O O Si O O O O O O Si Si O Si Si Si O O O Si O O O Si O O O Si Si O O Si O O O Si O Si O O Si O O O O O Si O Si O Si Si O O Si Si Si O O O O O Si O O O O Si Si O O O O Hf O O Hf Hf O O Hf O O O Hf O O O O O O O O O Hf O O O Hf Hf O O Hf O Hf O O Hf O Hf O Hf O O O Hf O Hf Hf O O O O O Hf Hf O Hf Hf Hf Hf O O O O O O Hf O O O O Hf O O Ce O O Ce O Ce O O O Ta O O Ce Ce O O O O O O O Ce O Ta O", "tags": "0111101110000010111110111110000101101110001000100110001101101110110101012112212111112221121122221122211112222121211112222211211211111122112222221111111111111111111111111", "positions_angstrom": [[4.499, 5.243, 7.856], [4.294, 3.528, 9.821], [10.313, 9.178, 14.728], [8.678, 9.149, 14.855], [0.415, 9.507, 13.246], [5.368, 9.921, 7.686], [6.452, 9.566, 16.519], [6.08, 1.399, 9.603], [8.772, 5.505, 10.977], [0.792, 3.009, 8.507], [7.914, 2.068, 6.232], [8.447, 5.785, 8.365], [2.76, 0.124, 5.492], [0.438, 2.083, 5.722], [7.732, 5.821, 9.798], [2.792, 8.955, 5.078], [10.761, 4.797, 17.942], [7.005, 7.235, 10.103], [9.655, 5.021, 12.253], [2.951, 9.208, 16.561], [0.343, 0.994, 11.445], [0.823, 3.657, 5.337], [3.342, 8.913, 10.928], [5.907, 0.86, 12.054], [6.445, 1.647, 20.064], [8.289, 1.651, 11.147], [2.815, 3.46, 10.428], [3.788, 9.513, 7.879], [1.086, 4.467, 7.788], [6.609, 2.054, 5.227], [2.963, 7.455, 5.909], [4.928, 8.63, 11.238], [4.731, 3.863, 5.602], [10.12, 2.229, 16.974], [5.022, 4.88, 9.397], [4.02, 1.155, 5.073], [2.021, 6.066, 11.613], [0.545, 5.92, 12.31], [2.616, 10.036, 11.868], [8.201, 5.135, 6.908], [9.337, 1.757, 5.479], [6.716, 5.608, 6.339], [7.293, 8.46, 12.485], [8.079, 3.522, 6.936], [2.84, 0.066, 7.111], [6.01, 0.874, 8.102], [6.613, 4.666, 9.554], [5.057, 2.26, 5.76], [9.622, 5.495, 6.138], [9.827, 2.191, 11.01], [5.705, 0.621, 13.618], [3.342, 8.028, 7.386], [1.396, 0.926, 5.032], [5.08, 5.308, 6.327], [1.287, 0.207, 12.535], [4.833, 5.595, 12.305], [7.493, 1.018, 7.423], [2.024, 2.529, 9.405], [2.42, 7.556, 11.112], [1.676, 6.366, 5.926], [2.095, 4.943, 10.442], [6.557, 8.474, 11.047], [10.01, 2.797, 9.5], [4.261, 6.503, 5.529], [3.352, 9.522, 9.436], [4.923, 4.328, 15.341], [0.707, 5.04, 6.275], [6.948, 0.815, 10.815], [0.707, 1.94, 7.304], [3.186, 5.608, 12.715], [5.08, 1.998, 7.372], [2.813, 2.87, 11.911], [9.945, 4.062, 22.38], [6.56, 9.547, 20.066], [8.749, 5.086, 13.603], [4.694, 1.475, 23.486], [8.194, 1.476, 23.488], [1.139, 9.809, 18.504], [6.443, 5.424, 23.861], [2.819, 8.487, 18.585], [2.969, 9.635, 20.288], [3.148, 6.538, 15.474], [1.161, 7.23, 18.078], [9.988, 8.421, 18.667], [1.19, 8.198, 22.104], [9.946, 2.619, 23.91], [4.693, 8.197, 22.101], [6.402, 4.34, 20.254], [8.663, 9.893, 18.055], [4.698, 5.476, 21.902], [9.893, 1.625, 20.028], [10.0, 4.316, 20.283], [8.188, 8.196, 22.103], [9.938, 9.31, 22.387], [8.192, 5.477, 21.902], [9.939, 0.176, 23.86], [2.957, 4.34, 20.076], [1.146, 5.672, 19.68], [6.441, 9.314, 22.39], [8.198, 2.947, 22.094], [2.943, 2.617, 23.904], [1.292, 0.739, 19.888], [4.879, 1.794, 18.0], [6.517, 3.091, 18.561], [1.397, 3.943, 14.862], [1.194, 5.478, 21.901], [6.446, 4.064, 22.379], [6.442, 0.179, 23.867], [1.19, 6.721, 23.49], [9.802, 9.538, 20.318], [4.692, 6.722, 23.49], [4.642, 9.595, 18.355], [9.938, 7.865, 23.915], [4.611, 1.61, 14.307], [0.734, 2.044, 15.315], [6.33, 6.834, 19.782], [8.147, 5.852, 19.78], [1.192, 1.474, 23.484], [2.941, 5.422, 23.857], [4.696, 2.946, 22.092], [2.942, 0.175, 23.857], [1.19, 0.227, 21.901], [10.571, 0.028, 15.64], [8.183, 0.401, 19.814], [8.188, 6.721, 23.491], [5.592, 6.617, 13.27], [3.124, 3.006, 18.216], [2.941, 9.309, 22.385], [6.315, 8.181, 18.108], [4.577, 5.74, 19.811], [8.201, 4.362, 18.412], [1.244, 2.574, 18.84], [3.158, 1.609, 19.837], [8.238, 7.351, 18.256], [4.7, 0.227, 21.903], [2.942, 7.865, 23.913], [4.816, 0.464, 19.828], [2.597, 1.975, 16.467], [8.189, 0.227, 21.904], [1.194, 2.947, 22.09], [6.439, 7.868, 23.919], [2.946, 4.061, 22.379], [9.942, 5.424, 23.859], [6.444, 2.621, 23.905], [4.226, 0.145, 16.247], [10.814, 7.769, 15.352], [5.178, 9.682, 14.136], [7.386, 3.454, 14.409], [7.215, 9.79, 10.348], [6.721, 8.071, 14.46], [4.989, 4.482, 18.142], [2.827, 6.898, 19.992], [5.33, 4.102, 12.719], [4.47, 5.721, 16.479], [8.15, 1.858, 18.336], [6.127, 6.82, 16.353], [3.395, 3.368, 13.85], [1.138, 5.877, 16.088], [9.263, 2.36, 14.652], [7.089, 1.045, 14.335], [1.717, 1.242, 13.726], [4.428, 7.088, 18.11], [10.041, 3.451, 12.012], [2.77, 4.88, 17.318], [7.061, 2.897, 16.334], [8.351, 0.681, 16.204], [9.989, 6.863, 20.023], [9.822, 3.094, 18.632], [4.735, 5.891, 10.685]]}, "run_times": ["melt and quench of 2 cells with the learned potential PET-MAD, 64 runs (169 atoms): 2,068 to 5,326 s each on 4 vCPUs (AMD EPYC, Intel Xeon).", "r²SCAN relaxation, 127 runs (169 atoms): 461 to 5,617 s each on 16 vCPUs (AMD EPYC, Intel Xeon).", "HSE06 single point, 4 runs (169 atoms): 771 to 1,297 s each on 16 vCPUs (AMD EPYC, Intel Xeon)."]}